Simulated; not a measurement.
{"formula": "C14H18Cl2N2S2", "space_group": "P2_1/c", "property": "effective masses", "method": {"name": "r²SCAN+rVV10 without spin–orbit coupling or phonons, as the bare bands' conductivity masses, averaged over each edge's carriers at 300 K", "program": "The DFT code and BoltzTraP2 26.3.1"}, "notes": ["A carrier's mass is the harmonic mean over directions.", "The distance to the next band is the least at one k-point, among the states within 0.1 eV of the edge.", "Values are capped at 50 mₑ. A heavier mass is only rough, and the interpolation's noise can make it far too light.", "Coordinates of k are in the reciprocal axes of the conventional cell.", "The remaining notes are on the crystal's structure and ground state.", "In a crystal of molecules, the gap in r²SCAN+rVV10 was typically 35 to 45% narrower than by G₀W₀ in our tests."], "structure": {"cell": {"a": 7.814, "b": 7.653, "c": 14.711, "beta": 109.57}, "sites": [["C", "4e", 0.0563, 0.054, 0.0428], ["C", "4e", 0.1305, 0.7171, 0.6781], ["C", "4e", 0.2962, 0.1481, 0.7144], ["C", "4e", 0.3311, 0.6961, 0.7113], ["C", "4e", 0.3784, 0.1936, 0.811], ["C", "4e", 0.4039, 0.1289, 0.6575], ["C", "4e", 0.4347, 0.7168, 0.6516], ["H", "4e", 0.0191, 0.1921, 0.0336], ["H", "4e", 0.0837, 0.6992, 0.1145], ["H", "4e", 0.0865, 0.7247, 0.2343], ["H", "4e", 0.1507, 0.1278, 0.6829], ["H", "4e", 0.2011, 0.0428, 0.053], ["H", "4e", 0.2963, 0.2131, 0.8567], ["H", "4e", 0.336, 0.6301, 0.8489], ["H", "4e", 0.3517, 0.0924, 0.5817], ["H", "4e", 0.3677, 0.7564, 0.5772], ["N", "4e", 0.416, 0.6532, 0.8044], ["S", "4e", 0.0164, 0.5057, 0.6529], ["Cl", "4e", 0.1888, 0.5642, 0.9276]], "relaxed_in": "r²SCAN+rVV10", "starting_structure": "a measured one from the Crystallography Open Database"}, "values": {"electron_mass_mₑ": 3.1, "electron_masses_by_direction_mₑ": {"along b": 1.4, "at 4° from a": 4.4, "at 4° from the normal to the ab plane": "over 50"}, "electron_density_of_states_mass_mₑ": 4.4, "effective_density_of_conduction_states_at_300_K_per_cm3": 2.3e+20, "conduction_bottom_at": "zone-boundary point k = (0.5, 0, 0)", "distance_to_the_next_conduction_band_eV": 0.0, "hole_mass_mₑ": 10, "hole_masses_by_direction_mₑ": {"at 7° from the normal to the bc plane": 4.9, "at 7° from c": 17, "along b": 29}, "hole_density_of_states_mass_mₑ": 10, "effective_density_of_valence_states_at_300_K_per_cm3": 8.1e+20, "valence_top_at": "near k = (0.1, 0, −0.4)", "distance_to_the_next_valence_band_eV": 0.0}, "ground_state": {"method": "r²SCAN+rVV10", "program": "dft", "energy_above_hull_meV_per_atom": 168, "magnetic_order": "none"}, "notes_on_the_results": {"notes": ["Electrons, whose edge lies at the zone-boundary point k = (0.5, 0, 0): 1.40 mₑ along b, 4.41 at 4° from a and 61 at 4° from the normal to the ab plane, with a harmonic mean of 3.14. Their density-of-states mass, with all bands and valleys, is 4.43 mₑ. At the edge's own wavevector, the next band lies 0.03 eV higher. Among the states within 0.1 eV of the edge, that vertical distance falls to zero.", "The valence band comes within 0.02 eV of its top at Γ too."], "on_the_method": {"known_error": "We have no test on crystals of molecules or on bands as narrow as its electrons' and holes', whose masses depend strongly on the functional, and whose real carriers often hop as small polarons."}}, "run_times": {"this_property": ["r²SCAN+rVV10 single point with band energies, 6 runs (76 atoms, 12 k-points): from 11 s (bands at 2 k-points) to 1.9 min (bands at 320 k-points) on 16 vCPUs, summing to 5.8 min.", "BoltzTraP2, band interpolation and Boltzmann transport (76 atoms, 8 bands, 300 irreducible k-points): 4 s on 4 vCPUs (AMD EPYC).", "Together these used 92 vCPU-minutes."]}}